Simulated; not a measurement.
{"conductor": "Nb (bcc)", "space_group": "Im-3m (229)", "shape": "a free-standing (110) film", "atoms_in_the_bare_cut's_repeat": "Nb8", "nominal_thickness_nm_at_r²SCAN's_lattice": 1.88, "series": ["The (110) films of Nb (bcc)", "Conductors' bare films of about 1.8 nm in thickness"], "about": "The ballistic conductance counts the channels that are open along the current, with the atoms at rest. It's the most that this perfect periodic structure could pass, with ideal contacts, and isn't a resistivity: a real line conducts far less once it's longer than a mean free path, and roughness can scatter its surface's states most.", "method": "Plane-wave PAW DFT in VASP, in r²SCAN, PBEsol, RPBE and PBEsol+SOC, at 450 eV, with the datasets Nb_pv, about 15 Å of vacuum and no dipole correction. The structure is r²SCAN's, and in PBEsol and RPBE it's scaled evenly to that method's own bulk volume, without being relaxed again. PBEsol+SOC adds spin–orbit coupling to PBEsol's converged potential, without further self-consistency. The self-consistent run, which gives the work function, has a Gaussian smearing of 0.06 eV, and k-points that span 60 Å or more. In its fixed potential we took the bands and their slopes at 2408 k-points in r²SCAN, on a mesh that is 3 times as fine near the Fermi level. Our own script then continued each level linearly across its cell of that mesh, found the chemical potential at 300 K, and averaged the number of open channels over the electrons' energies. The bulk's values are calculated likewise, along the same direction. The nominal thickness is that of a layer that holds the conductor's atoms at the bulk's mean volume for an atom. The excess energy is at 0 K, over as much of the bulk crystal as its atoms make. 1 fΩ m² is 10⁻¹⁵ Ω m², and one quantum is 77.5 µS.", "structure_found_by": "It's a flat cut through the crystal. It keeps r²SCAN's bulk lattice along its plane, in the shortest repeat. PBEsol relaxed all its atoms, both as cut and from a shaken start with no symmetry. The shaken one ended no lower, to within 5 meV, so r²SCAN then relaxed the other. Longer repeats and other packings weren't searched, so it needn't be the lowest form, and a real film might reconstruct or break up. r²SCAN's relaxation has 0.1 eV of smearing, and k-points that span 40 Å or more. With those it also tried a start with parallel moments and one with mixed signs. No moment of 0.1 μB stayed that lowers the cell by 3 meV, so the final runs start with no spin.", "tests": "Our sums gave free electrons' exact conductance within 1% in one, two and three dimensions, but they can miscount at a node or a small gap, usually upwards, unless the mesh there is very fine. Several metals' bulk conductances are within about 1% of those that a second code, our DFT code, gave by another method, and CoSi's and CuAl2's within 3%. A finer mesh moved most tested bulks' by at most about 1%. In seven films, of Cu, Ru, Mo, NiAl, MoP, CoSi and NbAs, a cutoff of 600 eV, 5 Å more vacuum, denser k-points or a finer mesh for the bands moved r²SCAN's conductance by at most 1.1%, its excess energy by 0.4% and its work function by 0.03 eV (0.7%). ", "lab_check": "The conductance hasn't been checked against measurements. The work functions missed our check, on 24 clean faces of ten elements, in films of 1.5 nm or more, against Derry, Kern and Worth's recommended values (as arXiv:1902.07811 quotes them). On average r²SCAN's were 0.28 eV (5.9%) off, PBEsol's 0.20 eV (4.2%) and RPBE's 0.41 eV (8.7%), mostly too low, where our mark was 5%. Their changes between faces were 38 to 43% off, against a mark of 35%, though about 89% had the right sign.", "results": {"r²SCAN": {"ballistic_conductance_along": {"[1-1-1]": {"in_quanta_of_2e2_over_h_per_nm_of_width": 33.8, "per_area_of_the_cross_section_per_fOhm_m2": 1.39, "the_bulk's_per_fOhm_m2": 1.85, "over_the_bulk's": 0.754, "quanta_with_the_chemical_potential_shifted_by_eV": {"-0.2": 35.9, "-0.1": 34.7, "+0.1": 33.3, "+0.2": 31.7}, "conductivity_over_the_bulk's_if_all_states_had_one_lifetime": 0.622}, "[001]": {"in_quanta_of_2e2_over_h_per_nm_of_width": 40.5, "per_area_of_the_cross_section_per_fOhm_m2": 1.67, "the_bulk's_per_fOhm_m2": 1.91, "over_the_bulk's": 0.875, "quanta_with_the_chemical_potential_shifted_by_eV": {"-0.2": 44.0, "-0.1": 41.3, "+0.1": 39.3, "+0.2": 37.0}, "conductivity_over_the_bulk's_if_all_states_had_one_lifetime": 0.809}}, "density_of_states_at_the_chemical_potential_per_eV_and_atom_of_the_conductor": 1.3, "the_bulk's_density_of_states": 1.43, "work_function_eV": 4.58, "excess_energy_eV_per_atom": 0.266, "excess_energy_per_nominal_surface_J_m2": 2.19}, "PBEsol": {"lengths_scaled_by": 0.9894, "ballistic_conductance_along": {"[1-1-1]": {"in_quanta_of_2e2_over_h_per_nm_of_width": 34.5, "per_area_of_the_cross_section_per_fOhm_m2": 1.44, "the_bulk's_per_fOhm_m2": 1.92, "over_the_bulk's": 0.75, "quanta_with_the_chemical_potential_shifted_by_eV": {"-0.2": 37.6, "-0.1": 35.7, "+0.1": 33.9, "+0.2": 31.6}, "conductivity_over_the_bulk's_if_all_states_had_one_lifetime": 0.62}, "[001]": {"in_quanta_of_2e2_over_h_per_nm_of_width": 40.7, "per_area_of_the_cross_section_per_fOhm_m2": 1.7, "the_bulk's_per_fOhm_m2": 1.98, "over_the_bulk's": 0.86, "quanta_with_the_chemical_potential_shifted_by_eV": {"-0.2": 46.1, "-0.1": 42.5, "+0.1": 39.1, "+0.2": 36.6}, "conductivity_over_the_bulk's_if_all_states_had_one_lifetime": 0.792}}, "density_of_states_at_the_chemical_potential_per_eV_and_atom_of_the_conductor": 1.32, "the_bulk's_density_of_states": 1.44, "work_function_eV": 4.61, "excess_energy_eV_per_atom": 0.273, "excess_energy_per_nominal_surface_J_m2": 2.29}, "RPBE": {"lengths_scaled_by": 1.0061, "ballistic_conductance_along": {"[1-1-1]": {"in_quanta_of_2e2_over_h_per_nm_of_width": 33.8, "per_area_of_the_cross_section_per_fOhm_m2": 1.39, "the_bulk's_per_fOhm_m2": 1.84, "over_the_bulk's": 0.755, "quanta_with_the_chemical_potential_shifted_by_eV": {"-0.2": 36.2, "-0.1": 34.7, "+0.1": 33.1, "+0.2": 31.0}, "conductivity_over_the_bulk's_if_all_states_had_one_lifetime": 0.621}, "[001]": {"in_quanta_of_2e2_over_h_per_nm_of_width": 40.2, "per_area_of_the_cross_section_per_fOhm_m2": 1.65, "the_bulk's_per_fOhm_m2": 1.89, "over_the_bulk's": 0.87, "quanta_with_the_chemical_potential_shifted_by_eV": {"-0.2": 44.5, "-0.1": 41.3, "+0.1": 38.6, "+0.2": 36.1}, "conductivity_over_the_bulk's_if_all_states_had_one_lifetime": 0.802}}, "density_of_states_at_the_chemical_potential_per_eV_and_atom_of_the_conductor": 1.42, "the_bulk's_density_of_states": 1.55, "work_function_eV": 4.36, "excess_energy_eV_per_atom": 0.236, "excess_energy_per_nominal_surface_J_m2": 1.91}, "PBEsol+SOC": {"lengths_scaled_by": 0.9894, "ballistic_conductance_along": {"[1-1-1]": {"in_quanta_of_2e2_over_h_per_nm_of_width": 34.2, "per_area_of_the_cross_section_per_fOhm_m2": 1.42, "the_bulk's_per_fOhm_m2": 1.92, "over_the_bulk's": 0.743, "quanta_with_the_chemical_potential_shifted_by_eV": {"-0.2": 37.2, "-0.1": 35.4, "+0.1": 33.2, "+0.2": 31.1}, "conductivity_over_the_bulk's_if_all_states_had_one_lifetime": 0.612}, "[001]": {"in_quanta_of_2e2_over_h_per_nm_of_width": 40.7, "per_area_of_the_cross_section_per_fOhm_m2": 1.7, "the_bulk's_per_fOhm_m2": 1.97, "over_the_bulk's": 0.859, "quanta_with_the_chemical_potential_shifted_by_eV": {"-0.2": 45.9, "-0.1": 42.5, "+0.1": 38.8, "+0.2": 36.3}, "conductivity_over_the_bulk's_if_all_states_had_one_lifetime": 0.787}}, "density_of_states_at_the_chemical_potential_per_eV_and_atom_of_the_conductor": 1.33, "the_bulk's_density_of_states": 1.45}}, "agreement_on_the_conductance_per_area": {"[1-1-1]": {"range_across_methods_as_percent_of_their_mean": 4, "it_is": "below the bulk's in every method"}, "[001]": {"range_across_methods_as_percent_of_their_mean": 3, "it_is": "below the bulk's in every method"}}, "inside_the_film": {"about": "In r²SCAN. The shares of the conductance along [1-1-1] weigh each state by its projections on the atoms' spheres, which favour d orbitals.", "layers": 8, "spacings_of_the_top_layers_in_the_bulk_and_here_A": [[2.347, 2.248], [2.347, 2.348], [2.347, 2.345]], "percent_of_the_conductance_by_layer_from_the_top": [["Nb", 13.0], ["Nb", 10.2], ["Nb", 13.1], ["Nb", 13.7], ["Nb", 13.7], ["Nb", 13.1], ["Nb", 10.2], ["Nb", 13.0]]}, "structure_in_r²SCAN": {"repeat_A": [[2.8751, 0.0, 0.0], [-0.9584, 2.7107, 0.0]], "currents'_directions": {"[1-1-1]": [1.0, 0.0, 0.0], "[001]": [0.577, 0.816, 0.0]}, "atoms_A": [["Nb", 0.958, 1.355, 7.587], ["Nb", 0.0, 0.0, 9.834], ["Nb", 0.958, 1.355, 12.182], ["Nb", 0.0, 0.0, 14.527], ["Nb", 0.958, 1.355, 16.873], ["Nb", 0.0, 0.0, 19.218], ["Nb", 0.958, 1.355, 21.566], ["Nb", 0.0, 0.0, 23.813]]}, "run_times": ["r²SCAN relaxation of a bulk crystal, in VASP, 2 runs (1 atoms): 17 to 34 s each on 16 vCPUs (AMD EPYC).", "r²SCAN bands of a bulk crystal, in VASP (1 atoms): 292 s on 16 vCPUs (Intel Xeon).", "PBEsol relaxation of a bulk crystal, in VASP, 2 runs (1 atoms): 4 to 11 s each on 16 vCPUs (AMD EPYC).", "PBEsol bands of a bulk crystal, in VASP (1 atoms): 96 s on 16 vCPUs (AMD EPYC).", "RPBE relaxation of a bulk crystal, in VASP, 2 runs (1 atoms): 6 to 15 s each on 16 vCPUs (AMD EPYC, Intel Xeon).", "RPBE bands of a bulk crystal, in VASP (1 atoms): 129 s on 16 vCPUs (AMD EPYC).", "PBEsol bands with spin–orbit coupling of a bulk crystal, in VASP (1 atoms): 426 s on 16 vCPUs (AMD EPYC).", "PBEsol relaxation of a film, in VASP, 2 runs (8 atoms): 525 to 733 s each on 16 vCPUs (Intel Xeon).", "r²SCAN relaxation of a film, in VASP (8 atoms): 1,941 s on 16 vCPUs (AMD EPYC).", "r²SCAN single point of a film, in VASP, 2 runs (8 atoms): 1,153 to 1,200 s each on 16 vCPUs (AMD EPYC, Intel Xeon).", "r²SCAN bands of a film, in VASP (8 atoms): 6,770 s on 16 vCPUs (AMD EPYC).", "r²SCAN single point of a bulk crystal, in VASP (1 atoms): 78 s on 16 vCPUs (AMD EPYC).", "PBEsol bands of a film, in VASP (8 atoms): 3,746 s on 16 vCPUs (AMD EPYC).", "PBEsol single point of a bulk crystal, in VASP (1 atoms): 40 s on 16 vCPUs (Intel Xeon).", "RPBE bands of a film, in VASP (8 atoms): 3,844 s on 16 vCPUs (Intel Xeon).", "RPBE single point of a bulk crystal, in VASP (1 atoms): 26 s on 16 vCPUs (AMD EPYC).", "PBEsol bands with spin–orbit coupling of a film, in VASP (8 atoms): 31,458 s on 16 vCPUs (Intel Xeon)."]}